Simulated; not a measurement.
{"formula": "U2Ta6O19", "space_group": "Cmcm", "property": "band gap", "method": {"name": "HSE06, without phonons or spin–orbit coupling", "program": "dft", "known_error": "We have no test on such magnets, and in our tests on four magnetic dioxides of actinides HSE06 missed the measured gap by 0.3 eV on average."}, "notes": ["The least direct gap is taken within one spin.", "Spin–orbit coupling, which is left out, splits a partly filled f shell, and may change this gap markedly.", "Coordinates of k are in the reciprocal axes of the conventional cell.", "The remaining notes are on the crystal's structure and ground state.", "The ground state's moments on uranium are the spins alone, without the orbital moments that spin–orbit coupling brings. The real moments on uranium, and their order, may be quite different, or they may vanish.", "An order of f orbitals can distort a crystal far more here than it really does.", "r²SCAN+U can choose the wrong magnetic order, or give one to a crystal that really has none."], "caution": "The crystal's structure or ground state is in some doubt; see the notes after the results.", "structure": {"cell": {"a": 10.651, "b": 6.525, "c": 19.944}, "sites": [["U", "8e", 0.1686, 0, 0], ["Ta", "8f", 0, 0.1682, 0.1558], ["Ta", "16h", 0.1804, 0.3219, 0.6555], ["O", "4c", 0, 0.1114, 0.25], ["O", "8f", 0, 0.1319, 0.0539], ["O", "8f", 0, 0.297, 0.6582], ["O", "8g", 0.2067, 0.6956, 0.25], ["O", "16h", 0.131, 0.3731, 0.1546], ["O", "16h", 0.1592, 0.0066, 0.6446], ["O", "16h", 0.1923, 0.3091, 0.5562]], "relaxed_in": "r²SCAN+U (U = 1 eV on uranium)", "starting_structure": "a measured one from the Crystallography Open Database"}, "values": {"band_gap_eV": 2.37, "gap_type": "indirect", "valence_top_at": "Γ", "conduction_bottom_at": "zone-boundary point k = (0.5, 0.5, 0)", "least_direct_gap_eV": 2.43, "least_direct_gap_at": "zone-boundary point k = (0.5, 0.5, 0)", "band_gap_with_spin_orbit_eV": null, "sizes_of_the_largest_moments_within_atomic_spheres_μB": {"U": 1.68}}, "ground_state": {"method": "r²SCAN+U", "program": "dft", "energy_above_hull_meV_per_atom": 0, "band_gap_eV": 1.43, "band_gap_with_spin_orbit_eV": 1.3, "magnetic_order": "ferromagnetic", "kind_of_order_is_decided_in_this_method": false}, "notes_on_the_results": {"notes": ["Both edges belong to the majority spin.", "HSE06 with spin–orbit coupling isn't set up here for magnets. The change that the coupling makes in r²SCAN+U would leave a gap of 2.24 eV, but what it does to this partly filled shell there needn't hold in HSE06.", "The remaining notes are on the crystal's structure and ground state.", "The crystal's relaxation began in space group P6_3/mcm with 54 atoms in the primitive cell, and didn't keep that symmetry.", "One structure of this formula that might lie lower, U₂Ta₆O₁₉ (from the Materials Project, space group P6_3/mcm, with 54 atoms in its primitive cell), went uncalculated, so the energy above the hull may be too low.", "The magnetic order is undecided, since the lowest states are too close to rank with confidence.", "The ground state's band edges weren't searched for again with spin–orbit coupling, so its gap with that may be too wide."]}, "run_times": {"this_property": ["HSE06 single point with band energies, 2 runs (54 atoms, 12 k-points, bands at 3 k-points, spin-polarised): 17 to 22 min each on 32 vCPUs (AMD EPYC).", "PBEsol+U single point, 2 runs (54 atoms, 9 k-points, spin-polarised): 86 s to 4.6 min each on 4 vCPUs (AMD EPYC).", "PBEsol+U search for the lowest filling of the orbitals (54 atoms, 9 k-points, spin-polarised, light settings): 3.5 min on 16 vCPUs (AMD EPYC).", "Together these used 22 vCPU-hours."]}}